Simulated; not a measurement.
{"fragment": "RhCl3", "formula": "RhCl3", "covered_by": "CO*, 10 in the cell, or 9.9 a nm²", "face": "Rh(111)", "about": "Part of a network of reactions for the thermal atomic layer deposition of Rh on itself. The slab was cut from the crystal at rev-vdW-DF2's lattice (a = 3.811 Å), and is 6.6 Å thick, with its lowest 50% of atoms held. In rev-vdW-DF2's tests of this slab with Cl, CO and an adatom, a finer k-mesh than the energies' moved an energy of adsorption by up to 0.01 eV (0.6%), a wider cell (where the site was the same) by 0.04 eV (2.1%), and more held layers by 0.06 eV (3.0%), where the percentages are of those energies' mean size. The clean slab has no moment in rev-vdW-DF2, but r²SCAN+rVV10 has a magnetic state that is 3 meV an atom lower, which isn't used.", "method": "Plane-wave PAW DFT in our DFT code. rev-vdW-DF2 made the structures and vibrations, from starts that learned potentials proposed, and r²SCAN+rVV10, optB88-vdW and RPBE are single points on those structures. optB88-vdW is close kin to rev-vdW-DF2, so their agreement shows little. RPBE has no dispersion, so it binds large fragments too weakly, to the slab and to each other. A star marks what is adsorbed. Energies are electronic, with no zero-point energy unless they say so. PET-MAD ran with D3 dispersion. The slab is Rh64, with its lowest 32 atoms held, in a cell of 1.01 nm² by 25 Å, with a dipole correction. Its k-mesh is 2×2 shifted for structures and 3×3 shifted for energies, which are extrapolated from a Gaussian smearing of 0.2 eV. Each energy had a search for lower electronic states. rev-vdW-DF2's also tested for a magnet, and the other methods have spin only where it found one. In a bond or a structure the slab's atoms are marked (s) and the layer's (l), and z is from the slab's highest atom under the layer alone. Atoms count as bonded within 1.22 times the sum of their covalent radii plus 0.1 Å, and hollows of different stacking aren't told apart. Wavenumbers are with the slab held still, so by the reduced mass the stretch of a bond to one of its atoms is too low, by up to about half where that atom is much the lighter. The layer is held still too, so the stretch of a heavy atom's bond to one of its light atoms can be several times too low. The layer's copies are spectators, and whatever the equation names is added to them. Every structure has that same count, which stay whole on the slab but are arranged anew, and its energy is taken against the layer alone, as its own search arranged it, which needn't be the lowest way. What is added can squeeze the spectators into the rest of a small cell, which can cost more than on a wide face at this coverage. Only a metal atom that is added, bare or in a complex, may bond to spectators, and not if one of its ligands is their like. Any other bond to one counts as another species, and so as another step. Whether such a layer would form, or last at a process's temperature, isn't tested here.", "the_layer_alone_in_rev-vdW-DF2": {"copies_by_their_bonds": {"C to 3 Rh": 6, "C to 2 Rh": 2, "C to 1 Rh": 2}}, "known_errors": ["Against 9 binding energies of H, O and small molecules on Ru, Rh and Ir, derived from measurements, the mean absolute error was 0.33 eV (29% of the mean size) in rev-vdW-DF2, 0.49 (43%) in r²SCAN+rVV10, 0.33 (29%) in optB88-vdW and 0.29 (25%) in RPBE. In rev-vdW-DF2, all of them were too strong. RPBE's error is mostly that of NH₃ and two alkanes, which it binds too weakly or not at all. In rev-vdW-DF2, 7 differences between them of over 0.2 eV (0.61 on average) were 25% off, and 100% had the right sign. So rev-vdW-DF2 missed our pass mark (0.2 eV and 25%, with differences under 50% off and 85% right in sign). Trends between faces are barely tested. No measured case had a halogen, a precursor or a large ligand, or was on Mo or a compound.", "In all 26 whole reactions that were checked against tabulated enthalpies (of metal halides, carbonyls and RuO₄), all four methods put the way from the gaseous precursor to the film too far uphill, by a mean 1.6 to 1.9 eV a molecule (47% to 57% of the mean size). Their spread doesn't show this error, and how it's shared among the steps is unknown.", "That check is of clean faces. Among spectators only two values were checked, water's binding among O on Ru and CO's barrier to burning among O on Rh (with 0.44 of a layer, against the measured 0.5), and the mean absolute error was 0.18 eV (20% of the mean size) in rev-vdW-DF2, 0.33 (37%) in r²SCAN+rVV10, 0.18 (21%) in optB88-vdW and 0.27 (30%) in RPBE. These are too few for a pass.", "A lower arrangement may exist. A fragment that is no step's reactant has seldom had such a start.", "Of 161 random states and tops on covered faces, a search twice as long from another seed found one lower by over 0.1 eV for 29 (18%), by 1.12 eV at most, and only a higher one for 25. It found one for 1 of the 2 that had none.", "In 14 random cases with no spin in the narrower cells, VASP's r²SCAN+rVV10 gave the saddles' heights over their two ends within 0.008 eV of this program's on average (1.0% of their mean size), and 0.04 eV at worst."], "search": "The learned potential PET-MAD relaxed 56 starts, and then 32 changes to the lowest. The starts brought the free molecule down onto the layer or into a hole in it, or took its poses from the clean face, so a lower form may lie behind a barrier. Another learned potential relaxed the lowest again. DFT relaxed 6 of the proposed structures.", "reaction": "RhCl3(g) → RhCl3*", "its_energy_eV": {"covered": {"rev-vdW-DF2": -1.94, "r²SCAN+rVV10": -2.46, "optB88-vdW": -1.7, "RPBE": 1.54, "range": "4.00 eV, 209% of their mean size (0.76 eV without RPBE)", "signs": "differ, but only by RPBE's"}, "clean": {"rev-vdW-DF2": -4.92, "r²SCAN+rVV10": -5.32, "optB88-vdW": -4.88, "RPBE": -3.1}}, "rise_from_the_clean_face_eV": {"rev-vdW-DF2": 2.99, "r²SCAN+rVV10": 2.85, "optB88-vdW": 3.18, "RPBE": 4.64, "range": "1.79 eV, 52% of their mean size (0.33 eV without RPBE)", "signs": "agree"}, "entrance": "PET-MAD pressed the molecule through the layer onto the slab and lifted it off in several ways, and DFT relaxed only the highest point of the lowest one or two, with the height of its centre held and springs that keep its bonds from stretching far, which can raise it. A point whose layer then moved by over 0.8 Å is passed over, so the easiest way in may be lower. It lay 4.5 Å from the slab, and at -0.11 eV against the free molecule in rev-vdW-DF2. So no clear barrier over the gas was seen, but the potential may hide one further in.", "in_rev-vdW-DF2": {"bonded": "Rh to 1 Rh; Cl to 1 Rh (×2); Cl to 2 Rh; Rh to a spectator's O; Rh to a spectator's C", "bonded_on_the_clean_face": "Rh to 3 Rh; Cl to 1 Rh (×3)", "bonds_to_the_slab_Å": {"Rh1–Rh(s)": [2.62], "Cl2–Rh(s)": [2.4], "Cl3–Rh(s)": [2.46, 2.8], "Cl4–Rh(s)": [2.42]}, "own_bonds_Å": {"Rh1–Cl2": 2.22, "Rh1–Cl3": 2.29, "Rh1–Cl4": 2.27}, "bader_charge_e": -0.16, "bader_charges_e": {"Rh1": 0.72, "Cl2": -0.28, "Cl3": -0.29, "Cl4": -0.31}, "work_function_eV": {"the_layer_alone": 7.07, "with_it": 6.68}, "wavenumbers_cm-1": "103 150 153 176 179 188 204 220 236 321 346 393", "to_the_nearest_spectators_Å": ["Rh1–O(l) 2.07", "Rh1–C(l) 2.48", "Cl2–C(l) 2.84", "Cl2–C(l) 2.89"], "structure_Å": "Rh1 0.00 0.00 2.37; Cl2 2.17 -0.44 2.23; Cl3 -0.40 -2.24 2.14; Cl4 0.58 2.20 2.30; Rh(s) -0.70 -0.15 -0.15; Rh(s) 1.97 -0.17 -0.15; Rh(s) 0.57 -2.48 -0.11; Rh(s) -2.06 -2.50 -0.10; Rh(s) 0.65 2.15 -0.13; O(l) -1.99 0.59 2.41; C(l) -2.08 0.66 1.19; C(l) 3.43 2.07 1.82; C(l) 4.58 -1.74 1.31"}, "doubts": ["Some of these results are doubtful; see the notes after them."], "notes_on_the_results": {"doubts": ["In rev-vdW-DF2 2 of 5 starts of RhCl3* on the clean face didn't stay as they were. The lowest of those became RhCl2* + Cl*, 0.22 eV below the given state, which may be short-lived.", "On PET-MAD 87 of 112 starts of RhCl3* on the clean face broke up, so it may split as it lands. Its state is only the lowest that stayed whole."]}, "run_times": ["a search for a fragment's layers with the learned potential PET-MAD (104 atoms): 1,546 s on 16 vCPUs (AMD EPYC).", "anneals by molecular dynamics, and relaxations with a learned potential, and not DFT (84 atoms): 80 s on one shared H100.", "relaxations with a learned potential, and not DFT, 2 runs (84 to 88 atoms): 1 to 2 s each on one shared H100.", "rev-vdW-DF2 relaxation of a slab in our DFT code, 10 runs (84 to 88 atoms): 51 to 385 s each on 16 vCPUs (AMD EPYC, Intel Xeon).", "rev-vdW-DF2 single point on a slab in our DFT code, with a search for lower electronic states, 6 runs (84 to 88 atoms): 37 to 697 s each on 16 vCPUs (AMD EPYC, Intel Xeon).", "a search for a fragment's poses with the learned potential PET-MAD (68 atoms): 788 s on 16 vCPUs (AMD EPYC).", "a search for a fragment's poses among spectators with the learned potential PET-MAD (88 atoms): 719 s on 16 vCPUs (Intel Xeon).", "r²SCAN+rVV10 single point on a slab in our DFT code, with a search for lower electronic states, 4 runs (84 to 88 atoms): 171 to 343 s each on 16 vCPUs (AMD EPYC, Intel Xeon).", "optB88-vdW single point on a slab in our DFT code, with a search for lower electronic states, 4 runs (84 to 88 atoms): 48 to 104 s each on 16 vCPUs (AMD EPYC, Intel Xeon).", "RPBE single point on a slab in our DFT code, with a search for lower electronic states, 4 runs (84 to 88 atoms): 43 to 94 s each on 16 vCPUs (AMD EPYC, Intel Xeon).", "rev-vdW-DF2 force constants of an adsorbate by finite differences in our DFT code (88 atoms): 453 s on 16 vCPUs (Intel Xeon).", "rev-vdW-DF2 relaxation with a molecule's height held in our DFT code, with the learned potential PET-MAD choosing the steps, 2 runs (88 atoms): 150 to 184 s each on 16 vCPUs (AMD EPYC)."]}